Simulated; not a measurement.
{"formula": "CaCuPu2O8", "space_group": "Cmmm", "property": "refractive index and optical absorption", "method": {"name": "r²SCAN by independent particles, moved to HSE06's gap, without excitons, local fields, phonons or spin–orbit coupling", "program": "our DFT code", "known_error": "We have no test on magnets, and in our tests on 54 other crystals with direct gaps over 1.2 eV, it missed the refractive index measured below the gap by 3% on average."}, "notes": ["Spin–orbit coupling, which is left out, splits a partly filled f shell, and may change the gap and this spectrum markedly.", "HSE06 can hold up moments and open a false gap in a compound of more than divalent copper that is really a metal.", "The onsets share the error of HSE06's gap. We have no test on such magnets, and in our tests on four magnetic dioxides of actinides HSE06 missed the measured gap by 0.3 eV on average.", "Coordinates of k are in the reciprocal axes of the conventional cell.", "The remaining notes are on the crystal's structure and ground state.", "A partly filled 5f shell has several states in r²SCAN, and a calculation can end in one that is up to 0.1 eV per atom above the lowest, with another gap and another ranking of the magnetic orders.", "r²SCAN puts the filled 5f levels of plutonium too high and the empty ones too low, so the real gap may be much wider than r²SCAN's, as it was by 1.5 to 2 eV in our tests of three dioxides.", "r²SCAN can choose the wrong magnetic order, or give one to a crystal that really has none."], "caution": "Some of these results are doubtful; see the notes after them.", "values": {"refractive_index_at_long_wavelengths": 2.53, "electronic_permittivity": 6.39, "refractive_index_at_589_nm": 3.01, "refractive_index_at_589_nm_by_polarisation": {"along a": 2.7, "along b": 2.41, "along c": 3.75}, "birefringence_at_long_wavelengths": 0.684, "birefringence_at_589_nm": 1.342, "abbe_number": null, "onset_of_direct_absorption_at_1_per_μm_eV": 2.24, "onset_above_band_gap_eV": 0.01, "onset_of_direct_absorption_at_10_per_μm_eV": 2.53, "direct_absorption_at_589_nm_per_μm": 0, "efficiency_of_an_ideal_solar_cell_0.5_μm_thick_by_direct_absorption_percent": 17.5}, "structure": {"cell": {"a": 6.653, "b": 6.797, "c": 6.966}, "sites": [["Ca", "2a", 0, 0, 0], ["Cu", "2d", 0, 0, 0.5], ["Pu", "4l", 0, 0.5, 0.2555], ["O", "4i", 0, 0.3208, 0], ["O", "4j", 0, 0.2941, 0.5], ["O", "8o", 0.2164, 0, 0.2646]], "relaxed_in": "r²SCAN", "starting_structure": "a calculated one from the Alexandria database"}, "ground_state": {"method": "r²SCAN", "program": "our DFT code", "energy_above_hull_meV_per_atom": 121, "magnetic_order": "ferrimagnetic", "kind_of_order_is_decided_in_this_method": false}, "repeats": [{"of": "an absorption spectrum", "report": ["Where the record gives no value, any figure that this repeat has for it isn't a value either.", "Optical spectrum by independent particles, in VASP with r²SCAN, on the structure that r²SCAN relaxed in our DFT code, without excitons, local fields, phonons or spin–orbit coupling. It takes from our DFT code what the highest bands add to ε₁. VASP's usual k-meshes left some of the spectrum's values unsettled, so they are all from a denser run.", "On its dense k-mesh VASP gives no insulator's spectrum, which happens where it finds the bands partly filled."]}], "notes_on_the_results": {"notes": ["Every transition is moved up by 1.91 eV, which makes the least direct gap 2.24 eV, as in HSE06. That is also its band gap, to within 0.02 eV.", "The transition across r²SCAN's least direct gap, at a point near k = (0, 1, 0.2), is weak: its Kane energy 2|p|²/m is 0.03 eV, as a mean over polarisations (0.00 along a, 0.00 along b and 0.08 along c). No transition at that point up to 3.0 eV higher has a mean Kane energy of 1 eV.", "Some polarisation reaches 1 per μm at 2.24 eV, and at 2.34 eV all of them do, a spread of 0.10 eV. By axis, it is first reached at 2.30 eV along a, 2.30 eV along b and 2.24 eV along c.", "Up to 9 eV, the mean ε₂, smoothed by 0.1 eV, has peaks of 10 at 2.7 eV and 5.3 at 6.9 eV.", "The mean index rises by 0.9240 from 656 to 486 nm, for an Abbe number of 2.2, which doesn't count, since the crystal absorbs at or near those wavelengths.", "Sunlight (AM1.5G) offers 10.1 mA/cm² above the band gap of 2.23 eV, of which a film 500 nm thick on a mirror, with no reflection at its front, absorbs 9.8. With only the radiative loss of a perfect absorber with that gap, a film's efficiency would be 17.5%. That is as uncertain as the absorption near the edge.", "The shift exceeds the gap that it corrects, so the strength of the absorption near the edge is uncertain. Where that absorption is strong, the index is uncertain too, even at long wavelengths. In a magnet one shift for all transitions is crude, and those within an ion's own shell, which colour many such crystals, are missing. Its magnetic order, with its orbitals, has less symmetry than the given structure, and so adds to any difference between polarisations. Domains, or warmth, would average that part out. With Pu, spin–orbit coupling could lower the edge by anything from almost nothing to about 1.2 eV, and no value from this spectrum is corrected for that. If p, d or f levels of Pu form a band edge, spin–orbit coupling mixes them, which can brighten a weak or forbidden transition, though not one that parity forbids, and can shrink the spread between polarisations. r²SCAN misplaces the f levels of Pu, so the transitions from or to them are unreliable.", "The order of its spins splits polarisations that the given structure makes alike, so the spread of the onsets is unsure, and the birefringence may owe something to that order.", "The remaining notes are on the crystal's structure and ground state.", "The ground state's moments on plutonium are the spins alone, without the orbital moments that spin–orbit coupling brings. The real moments on plutonium, and their order, may be quite different, or they may vanish.", "The magnetic order is undecided, since the lowest states are too close to rank with confidence.", "The gap depends on the order: in r²SCAN and on the same k-points, another state, with opposed spins and no net moment, has a gap that is 0.29 eV wider.", "A distortion to a lower symmetry strains the crystal by up to 0.8% and shifts atoms by up to 0.09 Å, which is averaged out in the structure that is given."]}, "run_times": {"this_property": ["Our DFT code, HSE06 single point with band energies, 2 runs (12 atoms, 48 k-points, bands at 5 k-points, spin-polarised): 5.3 to 8.6 min each on 16 vCPUs (Intel Xeon).", "Our DFT code, PBEsol+U single point, 2 runs (12 atoms, 3×3×3 k-mesh, spin-polarised): 28 s to 2.7 min each on 4 vCPUs (Intel Xeon).", "Our DFT code, PBEsol+U search for the lowest filling of the orbitals (12 atoms, 3×3×3 k-mesh, spin-polarised, light settings): 3.8 min on 4 vCPUs (Intel Xeon).", "Our DFT code, r²SCAN single point with independent-particle optics, 2 runs (12 atoms, 240 k-points, spin-polarised): 1.9 min (1 k-point for the optics, 44 empty bands) and 8.0 min (64 empty bands, k·p interpolation between the k-points) on 16 vCPUs (Intel Xeon).", "Together these used 6.8 vCPU-hours."]}}